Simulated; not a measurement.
{"formula": "Ca2SnO4", "space_group": "Pbam", "property": "point defect", "of": {"defect": "Li on Ca's site"}, "method": {"name": "DD-RSH-CAM supercell at one k-point, with the atoms relaxed from where r²SCAN left them after a search in PBEsol, and corrected for its size, with r²SCAN's changes of energy in a larger supercell of 224 atoms", "program": "VASP 6.6.1, with our DFT code for the band gap and the permittivities, and pydefect 0.10.1 for the correction", "known_error": "Four deep acceptors' levels were 0.4 to 1.2 eV deeper than measured; those tests had no larger supercell and no relaxation in the hybrid."}, "notes": ["Charges from +3 to −1 were calculated, in a supercell of 84 atoms whose images lie 11.3 Å apart. There, at one mean-value k-point, away from Γ, VASP relaxed 36 defect structures with PBEsol, and then, with r²SCAN, the best at each charge that the defect held. A relaxation stops, often at its first step in the second functional, once it is predicted to gain under 4 meV more in the first or 8 meV in the second, and that gain is counted. One that runs out of steps may have up to 50 meV left. The size correction (after Kumagai and Oba) uses a static permittivity of 10.6 to 12.8 by axis.", "Only the nearest neighbours are listed, so longer bonds may be left out.", "In our tests on nine oxides of Zn, Cd or main-group metals, DD-RSH-CAM's gap was always wider than the measured one, by 0.7 eV on average. So this gap may be too wide, and levels may lie nearer one edge or both than is given.", "The remaining notes are on the crystal's structure and ground state.", "The gap in r²SCAN is typically 20 to 30% too narrow, by our tests."], "caution": "Some of these results are doubtful; see the notes after them.", "structure": {"cell": {"a": 5.743, "b": 9.717, "c": 3.266}, "sites": [["Ca", "4g", 0.0702, 0.3184, 0], ["Sn", "2b", 0, 0, 0.5], ["O", "4g", 0.2274, 0.0483, 0], ["O", "4h", 0.1357, 0.8073, 0.5]], "relaxed_in": "r²SCAN", "starting_structure": "a measured one from the Crystallography Open Database"}, "values": {"host_band_gap_eV": 5.96, "stable_charges": null, "transition_levels": [{"charges": "+2/0", "above_valence_band_eV": null, "below_conduction_band_eV": null}, {"charges": "0/-1", "above_valence_band_eV": 2.18, "below_conduction_band_eV": 3.78}], "capture_of_a_carrier": {"charge_before": 0, "captures": "electron", "zero_phonon_line_eV": 3.78, "relaxation_energy_eV": 1.44, "mean_phonon_energy_meV": 51, "huang_rhys_factor": 28.5, "classical_barrier_to_nonradiative_capture_eV": 0.94, "emission_peak_if_radiative_eV": 2.34, "emission_width_at_300_K_eV": 0.73}}, "ground_state": {"method": "r²SCAN", "program": "our DFT code", "energy_above_hull_meV_per_atom": 0, "magnetic_order": "none"}, "notes_on_the_results": {"notes": ["VASP then relaxed the perfect cell and six of the defect's structures in DD-RSH-CAM, on the same lattice. The perfect cell's atoms moved by up to 0.02 Å, which gained 0.24 eV, and the defect's structures were given the same moves beforehand. The valence-band top is the perfect cell's highest level, moved by r²SCAN's step from its k-point to the true top. The gap of 5.96 eV is DD-RSH-CAM's by our DFT code on r²SCAN's structure, plus the 0.10 eV by which relaxing widened it at the cell's k-point. These values leave out spin–orbit coupling, which hardly changes the ground state's gap. DD-RSH-CAM's share of exact exchange falls from 100% at short range to 27% at long range, which is the inverse of the crystal's electronic permittivity, and is half way between at 0.3 Å.", "The study in r²SCAN has these doubts. The closed shell at a charge of +1 came out unstable beside a stable open one, from whose structure it wasn't started. So a lower form or spin of it may have been missed, and its energy and levels aren't settled. By this method a hole also traps itself in the perfect crystal, by 0.57 eV, so no more than the rest of its depth binds it to the defect. The hybrid started only from its structures, so a level beside a charge of +1 isn't settled here either.", "With r²SCAN, VASP also relaxed the states that are stable or nearly so in a larger supercell, of 224 atoms whose images lie 15.0 Å apart, and corrected them likewise. That changed their energies by +0.03 eV at +2, +0.04 eV at +1, 0.00 eV at 0 and −0.01 eV at −1. DD-RSH-CAM wasn't run in that cell, and its energies at those charges are given the same changes.", "As the Fermi level rises through the gap, the defect's charge seems to go from +2 to 0, then −1. (+2/0) isn't settled, and came out 2.09 eV above the valence-band top and 3.87 eV below the conduction-band bottom. It takes more than one electron at once, but there the charge +1 lies 0.02 eV higher, so near that a negative U isn't shown. (0/−1) lies 2.18 eV above the valence-band top and 3.78 eV below the conduction-band bottom.", "Counting from the valence-band top, the study from r²SCAN's energies, in HSE06's gap of 4.5 eV, has (+2/0) unsettled at 0.76 eV; (0/−1) at 1.25 eV. That puts (0/−1) 3.25 eV below HSE06's conduction-band bottom. That study's energy at a charge of 0 isn't plain r²SCAN's, whose self-interaction tends to spread a carrier. The trapped hole's energy is taken from its orbital, as calculated in the same structure without that carrier. Not all of that study's levels are settled.", "At a charge of −1, it has 7 O at 2.32 to 2.82 Å, where Ca had 7 O at 2.36 to 2.77 Å. At a charge of 0, with one unpaired electron and 87% of the atoms' spin on one O, it has 5 O at 2.09 to 2.40 Å, where Ca had 7 O at 2.36 to 2.77 Å (of which 2 O are now 2.96 to 3.15 Å away), and lies 0.7 Å off the site. At a charge of +2, with one unpaired electron and 96% of the atoms' spin on two O, it has 6 O at 2.15 to 2.28 Å, where Ca had 7 O at 2.36 to 2.77 Å (of which 1 O is now 2.95 Å away), and lies 0.6 Å off the site, and one O atom has moved 1.8 Å off its site.", "At a charge of +3 the run of a structure that isn't among the stable ones in r²SCAN didn't finish soundly, and is left out.", "The defect's own relaxation in DD-RSH-CAM gained 0.15 eV at +2, 0.11 eV at +1, 0.75 eV at 0 and 0.01 eV at −1. With self-interaction taken out, the study in r²SCAN traps a hole 1.25 eV from the valence-band top, at a charge of 0. Methods can differ by half an eV or more on such a carrier, even on one structure.", "At a charge of 0 the defect can capture an electron from the conduction-band bottom, which frees 3.78 eV. The atoms then move, by 3.5 amu^½ Å in mass-weighted distance, and give 1.44 eV to phonons, so the emission peaks at 2.34 eV. Of that relaxation, 0.35 eV is the correction for the cell's size, mostly for the ions' polarisation beyond it. The motion and its forces are only those within the cell. By the forces that set off that motion, the phonons' mean energy is 51 meV, and so the Huang–Rhys factor is 28. That makes the band 0.64 eV wide at half its height in the cold, and 0.73 eV at 300 K. The two states' parabolas cross 0.94 eV up, which is the classical barrier to capture without light. Any error in DD-RSH-CAM's gap passes into these energies. Stiff modes rule the phonons' mean energy, so the Huang–Rhys factor is a lower bound. This hybrid's light wasn't checked against measurement."]}, "run_times": {"this_property": ["Our DFT code, r²SCAN DFPT permittivity and Born charges with their ground state (14 atoms, 60 k-points, further k-points of its own for the field's response): 21 s on 16 vCPUs (Intel Xeon).", "Our DFT code, RPA@r²SCAN dielectric matrix at one q-point with its ground state (14 atoms, 4 k-points, 760 empty bands, 150 eV screening cutoff): 17 s on 16 vCPUs (AMD EPYC).", "Our DFT code, DD-RSH-CAM single point (14 atoms, 30 k-points): 34 s on 16 vCPUs (AMD EPYC).", "Our DFT code, DD-RSH-CAM's screened stand-in single point with band energies (14 atoms, 30 k-points, bands at 7 k-points): 59 s on 16 vCPUs (AMD EPYC).", "Our DFT code, r²SCAN single point (14 atoms, 60 k-points): 6 s on 4 vCPUs (Intel Xeon 6975P-C).", "Our DFT code, HSE06 single point with band energies (14 atoms, 30 k-points, bands at 7 k-points): 50 s on 16 vCPUs (AMD EPYC).", "Our DFT code, r²SCAN single point with band energies (14 atoms, 135 k-points, bands at 4 k-points): 12 s on 4 vCPUs (AMD EPYC).", "Our DFT code, r²SCAN DFPT Γ-point phonons, permittivity and Born charges with their ground state (14 atoms, 60 k-points, further k-points of its own for the field's response): 73 s on 4 vCPUs (Intel Xeon).", "pydefect, finite-size charge corrections, 54 runs: 2 to 4 s each on 4 vCPUs, summing to 2.0 min.", "Its runs, timed or not, include those on the perfect crystal, and the semilocal search for the defect's structures."]}}